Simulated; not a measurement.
{"series": "An insertion into one of a surface atom's bonds (the etchant: CF₂; the surface: Ge(100)-(2×1), with one H on each dimer atom; the site: 1; the atom's end groups: H; the atom's bonds to the solid: 3; the kind of bond: one to the solid)", "what_changes": "the bond", "about": "These values are gathered from the members' own records, and the series may have further members that aren't given here. A pair of members is compared in the methods that have both. The methods disagree on it if two put it in opposite orders, each by more than any stated margin, and it's otherwise too close to tell if one is within that margin. Signs are counted likewise. A percentage is null where the mean size is within the margin. Agreement between methods doesn't show that they're right.", "quantities": [{"quantity": "the barrier from the lowest earlier minimum on the surface to the saddle, in eV", "methods_and_checks": ["Plane-wave PAW DFT on slabs in VASP 6.6.1, with no zero-point terms. A learned potential proposed the structures, r²SCAN+rVV10 converged them, and any other method is a single point on those. Where 17 saddles from the same search were set against experiments, mostly for small molecules on silicon and metals, r²SCAN+rVV10's energy from the gas was off by 0.38 eV on average (70% of their mean size), and too low in 16. Against seven measured activation energies of eliminations from silanes, halodisilanes and germanes in the gas, r²SCAN+rVV10 with zero-point terms was off by 0.18 eV on average (8%), and missed our mark on the changes between like reactions (0.28 eV off, or about 100% of their mean size). On those molecules ωB97M-V (7%) and CCSD(T) (5%) met our marks. These checks, and any counts of repeated searches, are from calculations in our DFT code, another code. The quickest 26 of 28 steps that were searched afresh in both codes had the same sort of outcome, though in one a search found only a part of the path. Their r²SCAN+rVV10 barriers and other energies differed by a mean 0.018 eV (under 2%), and by at most 0.05 eV but for two reaction energies (0.13 and 0.28 eV), whose searches probably found different products. The other 2 weren't compared. RPBE has no dispersion term, so can put a state that dispersion binds, as it does a large adsorbed molecule, far too high. The methods' agreement is therefore also counted without it. A value “on a cluster” is a hybrid's on the slab, corrected to the named method on a cluster that is cut from it, and so isn't independent of that hybrid's."], "members": [{"member": "to *Ge (a back bond)", "r²SCAN+rVV10": 0.4, "HSE06-D3(BJ)": 0.6, "rev-vdW-DF2": 0.35, "RPBE": 0.59, "ωB97M-V on a cluster": 0.96}, {"member": "to *GeH (a dimer bond)", "r²SCAN+rVV10": 0.58, "HSE06-D3(BJ)": 0.76, "rev-vdW-DF2": 0.51, "RPBE": 0.71, "ωB97M-V on a cluster": 1.11}], "agreement": {"margin": 0.03, "all methods but RPBE and ωB97M-V on a cluster": {"on_each_member's_sign": {"agree": 2, "disagree": 0}, "on_each_pair's_order": {"agree": 1, "disagree": 0}}, "all methods": {"on_each_member's_sign": {"agree": 2, "disagree": 0}, "on_each_pair's_order": {"agree": 1, "disagree": 0}}, "HSE06-D3(BJ) against r²SCAN+rVV10": {"on_each_member's_sign": {"agree": 2, "disagree": 0}, "on_each_pair's_order": {"agree": 1, "disagree": 0}, "mean_difference": 0.19, "mean_absolute_difference_as_percent_of_the_mean_size": 38.8, "mean_absolute_difference_in_changes_between_members_as_percent_of_their_mean_size": 11.1}, "rev-vdW-DF2 against r²SCAN+rVV10": {"on_each_member's_sign": {"agree": 2, "disagree": 0}, "on_each_pair's_order": {"agree": 1, "disagree": 0}, "mean_difference": -0.06, "mean_absolute_difference_as_percent_of_the_mean_size": 12.2, "mean_absolute_difference_in_changes_between_members_as_percent_of_their_mean_size": 11.1}, "RPBE against r²SCAN+rVV10": {"on_each_member's_sign": {"agree": 2, "disagree": 0}, "on_each_pair's_order": {"agree": 1, "disagree": 0}, "mean_difference": 0.16, "mean_absolute_difference_as_percent_of_the_mean_size": 32.7, "mean_absolute_difference_in_changes_between_members_as_percent_of_their_mean_size": 33.3}, "ωB97M-V on a cluster against r²SCAN+rVV10": {"on_each_member's_sign": {"agree": 2, "disagree": 0}, "on_each_pair's_order": {"agree": 1, "disagree": 0}, "mean_difference": 0.545, "mean_absolute_difference_as_percent_of_the_mean_size": 111.2, "mean_absolute_difference_in_changes_between_members_as_percent_of_their_mean_size": 16.7}}}, {"quantity": "the largest rise on the whole way from the reactants to the products, any desorption included, in eV", "methods_and_checks": ["Plane-wave PAW DFT on slabs in VASP 6.6.1, with no zero-point terms. A learned potential proposed the structures, r²SCAN+rVV10 converged them, and any other method is a single point on those. Where 17 saddles from the same search were set against experiments, mostly for small molecules on silicon and metals, r²SCAN+rVV10's energy from the gas was off by 0.38 eV on average (70% of their mean size), and too low in 16. Against seven measured activation energies of eliminations from silanes, halodisilanes and germanes in the gas, r²SCAN+rVV10 with zero-point terms was off by 0.18 eV on average (8%), and missed our mark on the changes between like reactions (0.28 eV off, or about 100% of their mean size). On those molecules ωB97M-V (7%) and CCSD(T) (5%) met our marks. These checks, and any counts of repeated searches, are from calculations in our DFT code, another code. The quickest 26 of 28 steps that were searched afresh in both codes had the same sort of outcome, though in one a search found only a part of the path. Their r²SCAN+rVV10 barriers and other energies differed by a mean 0.018 eV (under 2%), and by at most 0.05 eV but for two reaction energies (0.13 and 0.28 eV), whose searches probably found different products. The other 2 weren't compared. RPBE has no dispersion term, so can put a state that dispersion binds, as it does a large adsorbed molecule, far too high. The methods' agreement is therefore also counted without it. A value “on a cluster” is a hybrid's on the slab, corrected to the named method on a cluster that is cut from it, and so isn't independent of that hybrid's."], "members": [{"member": "to *Ge (a back bond)", "r²SCAN+rVV10": 0.4, "HSE06-D3(BJ)": 0.6, "rev-vdW-DF2": 0.35, "RPBE": 0.82, "ωB97M-V on a cluster": 0.96}, {"member": "to *GeH (a dimer bond)", "r²SCAN+rVV10": 0.58, "HSE06-D3(BJ)": 0.76, "rev-vdW-DF2": 0.51, "RPBE": 0.83, "ωB97M-V on a cluster": 1.11}], "agreement": {"margin": 0.03, "all methods but RPBE and ωB97M-V on a cluster": {"on_each_member's_sign": {"agree": 2, "disagree": 0}, "on_each_pair's_order": {"agree": 1, "disagree": 0}}, "all methods": {"on_each_member's_sign": {"agree": 2, "disagree": 0}, "on_each_pair's_order": {"agree": 0, "disagree": 0, "too_close_to_tell": 1}}, "HSE06-D3(BJ) against r²SCAN+rVV10": {"on_each_member's_sign": {"agree": 2, "disagree": 0}, "on_each_pair's_order": {"agree": 1, "disagree": 0}, "mean_difference": 0.19, "mean_absolute_difference_as_percent_of_the_mean_size": 38.8, "mean_absolute_difference_in_changes_between_members_as_percent_of_their_mean_size": 11.1}, "rev-vdW-DF2 against r²SCAN+rVV10": {"on_each_member's_sign": {"agree": 2, "disagree": 0}, "on_each_pair's_order": {"agree": 1, "disagree": 0}, "mean_difference": -0.06, "mean_absolute_difference_as_percent_of_the_mean_size": 12.2, "mean_absolute_difference_in_changes_between_members_as_percent_of_their_mean_size": 11.1}, "RPBE against r²SCAN+rVV10": {"on_each_member's_sign": {"agree": 2, "disagree": 0}, "on_each_pair's_order": {"agree": 0, "disagree": 0, "too_close_to_tell": 1}, "mean_difference": 0.335, "mean_absolute_difference_as_percent_of_the_mean_size": 68.4, "mean_absolute_difference_in_changes_between_members_as_percent_of_their_mean_size": 94.4}, "ωB97M-V on a cluster against r²SCAN+rVV10": {"on_each_member's_sign": {"agree": 2, "disagree": 0}, "on_each_pair's_order": {"agree": 1, "disagree": 0}, "mean_difference": 0.545, "mean_absolute_difference_as_percent_of_the_mean_size": 111.2, "mean_absolute_difference_in_changes_between_members_as_percent_of_their_mean_size": 16.7}}}, {"quantity": "the saddle's energy from the gas, in eV", "methods_and_checks": ["Plane-wave PAW DFT on slabs in VASP 6.6.1, with no zero-point terms. A learned potential proposed the structures, r²SCAN+rVV10 converged them, and any other method is a single point on those. Where 17 saddles from the same search were set against experiments, mostly for small molecules on silicon and metals, r²SCAN+rVV10's energy from the gas was off by 0.38 eV on average (70% of their mean size), and too low in 16. Against seven measured activation energies of eliminations from silanes, halodisilanes and germanes in the gas, r²SCAN+rVV10 with zero-point terms was off by 0.18 eV on average (8%), and missed our mark on the changes between like reactions (0.28 eV off, or about 100% of their mean size). On those molecules ωB97M-V (7%) and CCSD(T) (5%) met our marks. These checks, and any counts of repeated searches, are from calculations in our DFT code, another code. The quickest 26 of 28 steps that were searched afresh in both codes had the same sort of outcome, though in one a search found only a part of the path. Their r²SCAN+rVV10 barriers and other energies differed by a mean 0.018 eV (under 2%), and by at most 0.05 eV but for two reaction energies (0.13 and 0.28 eV), whose searches probably found different products. The other 2 weren't compared. RPBE has no dispersion term, so can put a state that dispersion binds, as it does a large adsorbed molecule, far too high. The methods' agreement is therefore also counted without it. A value “on a cluster” is a hybrid's on the slab, corrected to the named method on a cluster that is cut from it, and so isn't independent of that hybrid's."], "members": [{"member": "to *Ge (a back bond)", "r²SCAN+rVV10": 0.18, "HSE06-D3(BJ)": 0.42, "rev-vdW-DF2": 0.17, "RPBE": 0.82, "ωB97M-V on a cluster": 0.77}, {"member": "to *GeH (a dimer bond)", "r²SCAN+rVV10": 0.38, "HSE06-D3(BJ)": 0.6, "rev-vdW-DF2": 0.34, "RPBE": 0.83, "ωB97M-V on a cluster": 0.95}], "agreement": {"margin": 0.03, "all methods but RPBE and ωB97M-V on a cluster": {"on_each_member's_sign": {"agree": 2, "disagree": 0}, "on_each_pair's_order": {"agree": 1, "disagree": 0}}, "all methods": {"on_each_member's_sign": {"agree": 2, "disagree": 0}, "on_each_pair's_order": {"agree": 0, "disagree": 0, "too_close_to_tell": 1}}, "HSE06-D3(BJ) against r²SCAN+rVV10": {"on_each_member's_sign": {"agree": 2, "disagree": 0}, "on_each_pair's_order": {"agree": 1, "disagree": 0}, "mean_difference": 0.23, "mean_absolute_difference_as_percent_of_the_mean_size": 82.1, "mean_absolute_difference_in_changes_between_members_as_percent_of_their_mean_size": 10.0}, "rev-vdW-DF2 against r²SCAN+rVV10": {"on_each_member's_sign": {"agree": 2, "disagree": 0}, "on_each_pair's_order": {"agree": 1, "disagree": 0}, "mean_difference": -0.025, "mean_absolute_difference_as_percent_of_the_mean_size": 8.9, "mean_absolute_difference_in_changes_between_members_as_percent_of_their_mean_size": 15.0}, "RPBE against r²SCAN+rVV10": {"on_each_member's_sign": {"agree": 2, "disagree": 0}, "on_each_pair's_order": {"agree": 0, "disagree": 0, "too_close_to_tell": 1}, "mean_difference": 0.545, "mean_absolute_difference_as_percent_of_the_mean_size": 194.6, "mean_absolute_difference_in_changes_between_members_as_percent_of_their_mean_size": 95.0}, "ωB97M-V on a cluster against r²SCAN+rVV10": {"on_each_member's_sign": {"agree": 2, "disagree": 0}, "on_each_pair's_order": {"agree": 1, "disagree": 0}, "mean_difference": 0.58, "mean_absolute_difference_as_percent_of_the_mean_size": 207.1, "mean_absolute_difference_in_changes_between_members_as_percent_of_their_mean_size": 10.0}}}, {"quantity": "the adsorption energy, in eV", "methods_and_checks": ["Plane-wave PAW DFT on slabs in VASP 6.6.1, with no zero-point terms. A learned potential proposed the structures, r²SCAN+rVV10 converged them, and any other method is a single point on those. Where 17 saddles from the same search were set against experiments, mostly for small molecules on silicon and metals, r²SCAN+rVV10's energy from the gas was off by 0.38 eV on average (70% of their mean size), and too low in 16. Against seven measured activation energies of eliminations from silanes, halodisilanes and germanes in the gas, r²SCAN+rVV10 with zero-point terms was off by 0.18 eV on average (8%), and missed our mark on the changes between like reactions (0.28 eV off, or about 100% of their mean size). On those molecules ωB97M-V (7%) and CCSD(T) (5%) met our marks. These checks, and any counts of repeated searches, are from calculations in our DFT code, another code. The quickest 26 of 28 steps that were searched afresh in both codes had the same sort of outcome, though in one a search found only a part of the path. Their r²SCAN+rVV10 barriers and other energies differed by a mean 0.018 eV (under 2%), and by at most 0.05 eV but for two reaction energies (0.13 and 0.28 eV), whose searches probably found different products. The other 2 weren't compared. RPBE has no dispersion term, so can put a state that dispersion binds, as it does a large adsorbed molecule, far too high. The methods' agreement is therefore also counted without it. A value “on a cluster” is a hybrid's on the slab, corrected to the named method on a cluster that is cut from it, and so isn't independent of that hybrid's."], "members": [{"member": "to *Ge (a back bond)", "r²SCAN+rVV10": -0.22, "HSE06-D3(BJ)": -0.18, "rev-vdW-DF2": -0.18, "RPBE": 0.22, "ωB97M-V on a cluster": -0.19}, {"member": "to *GeH (a dimer bond)", "r²SCAN+rVV10": -0.2, "HSE06-D3(BJ)": -0.16, "rev-vdW-DF2": -0.16, "RPBE": 0.12, "ωB97M-V on a cluster": -0.16}], "agreement": {"margin": 0.03, "all methods but RPBE and ωB97M-V on a cluster": {"on_each_member's_sign": {"agree": 2, "disagree": 0}, "on_each_pair's_order": {"agree": 0, "disagree": 0, "too_close_to_tell": 1}}, "all methods": {"on_each_member's_sign": {"agree": 0, "disagree": 2}, "on_each_pair's_order": {"agree": 0, "disagree": 0, "too_close_to_tell": 1}}, "HSE06-D3(BJ) against r²SCAN+rVV10": {"on_each_member's_sign": {"agree": 2, "disagree": 0}, "on_each_pair's_order": {"agree": 0, "disagree": 0, "too_close_to_tell": 1}, "mean_difference": 0.04, "mean_absolute_difference_as_percent_of_the_mean_size": 19.0, "mean_absolute_difference_in_changes_between_members_as_percent_of_their_mean_size": null}, "rev-vdW-DF2 against r²SCAN+rVV10": {"on_each_member's_sign": {"agree": 2, "disagree": 0}, "on_each_pair's_order": {"agree": 0, "disagree": 0, "too_close_to_tell": 1}, "mean_difference": 0.04, "mean_absolute_difference_as_percent_of_the_mean_size": 19.0, "mean_absolute_difference_in_changes_between_members_as_percent_of_their_mean_size": null}, "RPBE against r²SCAN+rVV10": {"on_each_member's_sign": {"agree": 0, "disagree": 2}, "on_each_pair's_order": {"agree": 0, "disagree": 0, "too_close_to_tell": 1}, "mean_difference": 0.38, "mean_absolute_difference_as_percent_of_the_mean_size": 181.0, "mean_absolute_difference_in_changes_between_members_as_percent_of_their_mean_size": null}, "ωB97M-V on a cluster against r²SCAN+rVV10": {"on_each_member's_sign": {"agree": 2, "disagree": 0}, "on_each_pair's_order": {"agree": 0, "disagree": 0, "too_close_to_tell": 1}, "mean_difference": 0.035, "mean_absolute_difference_as_percent_of_the_mean_size": 16.7, "mean_absolute_difference_in_changes_between_members_as_percent_of_their_mean_size": null}}}, {"quantity": "the reaction energy, in eV", "methods_and_checks": ["Plane-wave PAW DFT on slabs in VASP 6.6.1, with no zero-point terms. A learned potential proposed the structures, r²SCAN+rVV10 converged them, and any other method is a single point on those. Where 17 saddles from the same search were set against experiments, mostly for small molecules on silicon and metals, r²SCAN+rVV10's energy from the gas was off by 0.38 eV on average (70% of their mean size), and too low in 16. Against seven measured activation energies of eliminations from silanes, halodisilanes and germanes in the gas, r²SCAN+rVV10 with zero-point terms was off by 0.18 eV on average (8%), and missed our mark on the changes between like reactions (0.28 eV off, or about 100% of their mean size). On those molecules ωB97M-V (7%) and CCSD(T) (5%) met our marks. These checks, and any counts of repeated searches, are from calculations in our DFT code, another code. The quickest 26 of 28 steps that were searched afresh in both codes had the same sort of outcome, though in one a search found only a part of the path. Their r²SCAN+rVV10 barriers and other energies differed by a mean 0.018 eV (under 2%), and by at most 0.05 eV but for two reaction energies (0.13 and 0.28 eV), whose searches probably found different products. The other 2 weren't compared. RPBE has no dispersion term, so can put a state that dispersion binds, as it does a large adsorbed molecule, far too high. The methods' agreement is therefore also counted without it. A value “on a cluster” is a hybrid's on the slab, corrected to the named method on a cluster that is cut from it, and so isn't independent of that hybrid's."], "members": [{"member": "to *Ge (a back bond)", "r²SCAN+rVV10": -1.52, "HSE06-D3(BJ)": -1.4, "rev-vdW-DF2": -1.35, "RPBE": -0.65, "ωB97M-V on a cluster": -1.3}, {"member": "to *GeH (a dimer bond)", "r²SCAN+rVV10": -2.15, "HSE06-D3(BJ)": -2.06, "rev-vdW-DF2": -2.01, "RPBE": -1.43, "ωB97M-V on a cluster": -1.94}], "agreement": {"margin": 0.03, "all methods but RPBE and ωB97M-V on a cluster": {"on_each_member's_sign": {"agree": 2, "disagree": 0}, "on_each_pair's_order": {"agree": 1, "disagree": 0}}, "all methods": {"on_each_member's_sign": {"agree": 2, "disagree": 0}, "on_each_pair's_order": {"agree": 1, "disagree": 0}}, "HSE06-D3(BJ) against r²SCAN+rVV10": {"on_each_member's_sign": {"agree": 2, "disagree": 0}, "on_each_pair's_order": {"agree": 1, "disagree": 0}, "mean_difference": 0.105, "mean_absolute_difference_as_percent_of_the_mean_size": 5.7, "mean_absolute_difference_in_changes_between_members_as_percent_of_their_mean_size": 4.8}, "rev-vdW-DF2 against r²SCAN+rVV10": {"on_each_member's_sign": {"agree": 2, "disagree": 0}, "on_each_pair's_order": {"agree": 1, "disagree": 0}, "mean_difference": 0.155, "mean_absolute_difference_as_percent_of_the_mean_size": 8.4, "mean_absolute_difference_in_changes_between_members_as_percent_of_their_mean_size": 4.8}, "RPBE against r²SCAN+rVV10": {"on_each_member's_sign": {"agree": 2, "disagree": 0}, "on_each_pair's_order": {"agree": 1, "disagree": 0}, "mean_difference": 0.795, "mean_absolute_difference_as_percent_of_the_mean_size": 43.3, "mean_absolute_difference_in_changes_between_members_as_percent_of_their_mean_size": 23.8}, "ωB97M-V on a cluster against r²SCAN+rVV10": {"on_each_member's_sign": {"agree": 2, "disagree": 0}, "on_each_pair's_order": {"agree": 1, "disagree": 0}, "mean_difference": 0.215, "mean_absolute_difference_as_percent_of_the_mean_size": 11.7, "mean_absolute_difference_in_changes_between_members_as_percent_of_their_mean_size": 1.6}}}]}